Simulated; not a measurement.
{"formula": "CaAl2As2O7", "space_group": "R32", "property": "relaxed structure and formation energy", "method": {"name": "r²SCAN", "program": "dft", "known_error": "On oxides and halides in our tests, it missed measured formation enthalpies by 0.07 eV per atom and volumes by 1% on average. Its competing phases and elements may have used any of our builds. Put on one zero, their energies agreed within 0.13 meV per atom in nine of ten, but about one magnetic run in fifty ended in another state."}, "notes": ["A learned potential took the relaxation's first steps, and DFT finished it. No distortion of lower symmetry was looked for, except any that an order of spins or orbitals brings, so the crystal may be unstable against one.", "The hull is built from a list of measured and predicted phases of these elements, in the same method. Most of those were relaxed by a learned potential and then loosely by DFT, which in a few left the potential's cell as it was.", "A label such as O1 counts that element's sites, in the structure's order.", "The formation energy is relative to fcc Ca, fcc Al, black As (not its usual form) and O₂ molecules.", "Our list of phases has no other structure of this formula, so none was compared.", "The gap in r²SCAN is typically 20 to 30% too narrow, by our tests."], "structure": {"cell": {"a": 5.112, "c": 22.973}, "sites": [["Ca", "3a", 0, 0, 0], ["Al", "6c", 0, 0, 0.4262], ["As", "6c", 0, 0, 0.2293], ["O", "3b", 0, 0, 0.5], ["O", "18f", 0.0134, 0.3859, 0.9352]], "relaxed_in": "r²SCAN", "before_relaxation": {"source": "a calculated one from the Open Quantum Materials Database", "space_group": "R32", "cell": {"a": 5.119, "c": 22.865}, "sites": [["Ca", "3a", 0, 0, 0], ["Al", "6c", 0, 0, 0.4255], ["As", "6c", 0, 0, 0.2284], ["O", "3b", 0, 0, 0.5], ["O", "18f", 0.0128, 0.3804, 0.9356]]}}, "values": {"formation_energy_eV_per_atom": -2.501, "energy_above_hull_meV_per_atom": 18, "cohesive_energy_eV_per_atom": 5.41, "band_gap_eV": 4.69, "gap_is_direct": false, "least_direct_gap_eV": 4.76, "density_g_per_cm3": 3.41, "volume_Å3_per_atom": 14.44, "magnetic_order": "none", "dimensions_of_bonding": 3, "is_polar": false, "nearest_neighbours_Å": {"Al–O": 1.7, "As–O": 1.79, "Ca–O": 2.44}, "neighbours": {"Ca": "6 O at 2.44 Å [CaO₆ trigonal prism]", "Al": "4 O (1 at 1.70 and 3 at 1.78 Å) [AlO₄ tetrahedron]", "As": "3 O at 1.79 Å [AsO₃ trigonal pyramid]", "O1": "2 Al at 1.70 Å (180° apart)", "O2": "1 Al at 1.78 Å, 1 As at 1.79 Å (Al–O–As 112°) and 1 Ca at 2.44 Å"}, "shortest_distances_of_other_pairs_Å": {"Al–Al": 3.39, "Ca–Al": 3.64}, "lowest_mixture_of_other_formulas": [{"formula": "Al4As2O9", "space_group": "Pbam", "share_of_atoms": 0.556, "formation_energy_eV_per_atom": -2.636, "structure_is_by_analogy": true}, {"formula": "Ca3(AsO4)2", "space_group": "R3", "share_of_atoms": 0.361, "formation_energy_eV_per_atom": -2.496, "structure_is_from": "the Materials Project"}, {"formula": "Al2O3", "space_group": "R-3c", "share_of_atoms": 0.046, "formation_energy_eV_per_atom": -3.308, "structure_is_from": "the Materials Project"}, {"formula": "As", "share_of_atoms": 0.037}], "energy_above_that_mixture_meV_per_atom": 18}, "notes_on_the_results": {"notes": ["Through its 6 O, Ca shares corners with 6 Al and 6 As. Through its 4 O, Al shares corners with 3 Ca, 1 Al (Al–O–Al 180°) and 3 As. Through its 3 O, As shares corners with 3 Ca and 3 Al.", "The relaxed crystal is itself among the listed phases, one from OQMD.", "No moments survive from a start with parallel spins.", "The band gap is indirect, from Γ to a point near k = (0.34, 0.34, 0). The least direct gap lies at a point near k = (0.3, 0.38, 0.4). Here k is in the reciprocal axes of the conventional cell."]}, "run_times": {"relaxation_and_ground_state": ["The learned potential PET-MAD, first guess at the structure, which DFT may not use (12 atoms): 8 s on 4 vCPUs (AMD EPYC).", "r²SCAN single point, 2 runs (12 atoms): 12 s (49 k-points, spin-polarised) and 17 s (256 k-points) on 4 vCPUs (AMD EPYC).", "r²SCAN relaxation (12 atoms, 49 k-points, 6 steps): 11 s on 4 vCPUs (AMD EPYC).", "r²SCAN single point with band energies, 3 runs (12 atoms, 49 k-points): from 11 s (bands at 26 k-points) to 14 s (bands at 50 k-points) on 4 vCPUs (AMD EPYC), summing to 36 s.", "Together these used 5.6 vCPU-minutes."]}}